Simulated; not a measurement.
{"property": "capture of carriers at a defect's level", "host": "silicon", "formula": "Si", "space_group": "Fd-3m", "defect": "an interstitial H next to an interstitial O", "symbol": "H_i–O_i", "level": "(+1/0)", "series": ["Capture at the levels of H_i–O_i in silicon", "Capture at the (+1/0) level of H_i in silicon, alone and with a neighbouring defect", "Capture at the (+1/0) level of O_i in silicon, alone and with a neighbouring defect"], "method": "Every value is calculated by DFT, and not measured, in our plane-wave PAW DFT code. Each is under its method's name: the screened hybrid HSE06; DD-r²SCAN, which is r²SCAN with a share of 1/ε∞ = 0.089 of unscreened exact exchange; the middle-range hybrid HISS; or plain r²SCAN, whose gap is too narrow. The cell has 216 sites, on r²SCAN's lattice, with a shifted 2×2×2 k-mesh and smooth cutoffs centred on 510 eV (HSE06 and HISS) and 540 eV (DD-r²SCAN and r²SCAN). Each charge's start came from a search of many sites, shapes and spins in r²SCAN and HSE06, on an earlier build. HSE06 relaxed those starts. To find two states that a downhill path joins, one charge's structure is then given the other charge and relaxed. Each method relaxed both states at those spins, and followed each along the line through the minima, with closed shells kept unpolarised. Lower electronic states were searched for at both minima's structures, and not at the other points. The points take a looser SCF tolerance than the default, which moved a test's energy by under 0.2 meV. Where the carrier leaves its orbital on the defect, the difference of the two curves is extended as a straight line. Levels have Kumagai and Oba's correction (Phys. Rev. B 89, 195205), and count from that method's own band edges. Cross-sections follow Alkauskas, Yan and Van de Walle (Phys. Rev. B 90, 075202), on each method's anharmonic curves. All take HSE06's electron–phonon coupling with the bands within 26 meV of the edge, uncorrected for the cell's charge, and a point charge's Sommerfeld factor at HSE06's harmonic mean mass. That analysis is by our own code. There is no spin–orbit coupling, dispersion term, vibrational entropy or narrowing of the gap by vibrations.", "lab_check": {"result": "This kind missed most of the marks that were set before it was compared with measurements. Only its levels passed. The figures are HSE06's, mostly for Si, Ge and GaN, and no gate oxide or silicon nitride was checked.", "levels": "Passed in HSE06 and DD-r²SCAN, and missed in the other two. 55 of 57 were found, and missed by 0.13 eV on average (10% of the gap), and by up to 0.67. DD-r²SCAN's missed by 0.13, HISS's by 0.18 and r²SCAN's by 0.28. Differences within a host missed by 0.14 eV, which is 90% of their mean size, though those over 0.2 eV had the right sign in 93% of pairs. The only three in oxides (Ga₂O₃ and ZnO) were all about 0.4 eV too shallow (34 to 71% of their depth). HSE06's gaps of GaN and AlN are 8% too narrow, and the other hybrids' 5 to 16% too wide. Oxides' gaps may be further off.", "relaxation_energies": "Missed. 20 were too large by 0.17 eV on average (53% of the measured mean), as an offset and not a factor, and the other hybrids' were larger still. In GaN about 0.07 eV of that comes from how the measured ones are defined. Changes within a host were good to 28%, and those over 0.1 eV had the right sign in 96% of pairs. Ten phonon energies were 37% too low, largely as they leave out the ions beyond the cell.", "light": "Missed. All 16 energies were too low, by 0.45 eV on average (17%; DD-r²SCAN's missed by 12% and HISS's by 11%) and by up to 1.3 in ZnO, though changes over 0.2 eV within a host all had the right sign. Ten widths in GaN were within 11% on average, but their order was unreliable.", "cross_sections": "Missed badly. 30 of 44 got a value. The 16 that release under three times their relaxation energy were off by a median factor of 10, and by up to 10⁵. The other 14 were off by a median factor of about 6,000, and by up to 10¹⁰ or more, nearly all too low, as were all 7 at attractive centres.", "barriers": "Missed. The cross-sections' own had a value for only 11, which missed by 0.02 eV on average, or as much as their size. Of the 16 classical barriers on the curves, 8 were under 0.1 eV, and the rest were 0.12 to 2.3 eV. So a high barrier or a small cross-section here doesn't show that the real capture is slow."}, "known_error": "A random sample, of 69 levels of 25 defects, was repeated in HSE06 in a cell about twice as large, at one k-point. In gaps over 2 eV the levels moved by 0.3% of the gap on average, the relaxation energies by 1.5% of their mean and the barriers by 5% of theirs. In narrower gaps those were 1.3%, 7% and 27%, the last mostly in a few cases. Cross-sections typically moved under twofold, but at worst by over 10⁵ (in Ge). By the later, fuller set of those repeats, about one in nine distances between the minima, and one in seven Huang–Rhys factors, moved by 10% or more. Searching 26 crossings in all coordinates changed their barriers by about 20% of their mean, and lowered 5 by over 0.1 eV. In a small cell, VASP's HSE06 repeated 172 sums of the two relaxation energies to 0.3% of their mean in the wider gaps, and to 0.5% in the narrower. In one more it ended in another electronic state, and was 55% higher. A barrier that rests on an extended curve is rough. Searching 61 defects again, with three times the random moves, found a lower state at 7 of their 183 stable charges (4%).", "definitions": "Q is the mass-weighted distance along the straight line from the higher charge's minimum (x = 0) to the lower's (x = 1). A charge's relaxation energy is its energy at the other's structure above its own minimum. Its phonon energy is from the cell's curvature along Q about that minimum, and its Huang–Rhys factor counts the phonons in its relaxation. A barrier on the curves is the least classical energy at which the two states meet, with the carrier at its band's edge. Tunnelling or a crossing off the line can make a real activation energy far lower, and a repulsive centre's field adds to it. Marcus's is (released − λ)²/4λ, for the mean relaxation energy λ, where the two are within twofold. A capture is inverted if it releases more than the final charge's relaxation energy. Light's energies are vertical ones, between the level and that band's edge. They're given where they lie in the gap and both charges keep the carrier on the defect, and don't show that it glows. A width is at half height, for a Gaussian. It takes one vibration along the line for all those in the cell, and so is narrower than they would give wherever soft and stiff ones both take part. A cross-section is for direct capture by many phonons alone, into one final structure, and is the coefficient over √(3kT/m), with the density-of-states mass. It leaves out capture through excited or hydrogen-like states, other vibrations, Auger capture and light, so a real one can be far larger. The carrier is taken to be in its band, though many oxides trap holes by themselves. A host's atom between the sites, with an empty site beside it, has sometimes just swung aside by about 1 Å, with its bonds whole. A small v is a vacancy.", "notes_with_values_in_HSE06_unless_they_name_another_method": ["Some of these results are doubtful; see the notes after them."], "band_gap_eV": {"HSE06": 1.14, "DD-r²SCAN": 1.15, "HISS": 1.42, "r²SCAN": 0.77}, "level_above_valence_band_eV": {"HSE06": 0.97, "DD-r²SCAN": 0.89, "HISS": 1.23, "r²SCAN": 0.64}, "distance_between_the_minima_u½Å": {"HSE06": 0.96, "DD-r²SCAN": 0.96, "HISS": 1.15, "r²SCAN": 0.77}, "longest_move_of_an_atom_Å": {"HSE06": 0.1, "DD-r²SCAN": 0.1, "HISS": 0.13, "r²SCAN": 0.08}, "states": [{"charge": 1, "net_spin_μB": 0, "structure_in_HSE06": "One O lies between the sites, with 2 Si at 1.61 to 1.65 Å. One H lies between the sites, with 2 Si at 1.58 to 1.62 Å. Those two atoms are 2.40 Å apart.", "relaxation_energy_eV": {"HSE06": 0.09, "DD-r²SCAN": 0.09, "HISS": 0.15, "r²SCAN": 0.06}, "phonon_energy_meV": {"HSE06": 30, "DD-r²SCAN": 31, "HISS": 35, "r²SCAN": 29}, "Huang_Rhys_factor": {"HSE06": 2.9, "DD-r²SCAN": 2.9, "HISS": 4.3, "r²SCAN": 1.9}}, {"charge": 0, "net_spin_μB": 1, "structure_in_HSE06": "One O lies between the sites, with 2 Si at 1.62 to 1.65 Å. One H lies between the sites, with 2 Si at 1.55 to 1.75 Å. Those two atoms are 2.39 Å apart.", "relaxation_energy_eV": {"HSE06": 0.05, "DD-r²SCAN": 0.06, "HISS": 0.07, "r²SCAN": 0.04}, "phonon_energy_meV": {"HSE06": 21, "DD-r²SCAN": 22, "HISS": 19, "r²SCAN": 23}, "Huang_Rhys_factor": {"HSE06": 2.6, "DD-r²SCAN": 2.7, "HISS": 3.8, "r²SCAN": 1.7}}], "electron_capture": {"reaction": "H_i–O_i(+1) + e⁻ → H_i–O_i(0)", "centre": "attractive", "energy_released_eV": {"HSE06": 0.17, "DD-r²SCAN": 0.26, "HISS": 0.2, "r²SCAN": 0.14}, "barrier_rests_on_an_extended_curve_in": "HSE06, DD-r²SCAN, HISS and r²SCAN", "barrier_on_the_curves_eV": {"HSE06": 0.12, "DD-r²SCAN": 0.32, "HISS": 0.12, "r²SCAN": 0.1}, "Marcus's_barrier_eV": {"HSE06": 0.04, "DD-r²SCAN": 0.11, "r²SCAN": 0.04}, "emitted_light_eV": {"HSE06": 0.12, "DD-r²SCAN": 0.2, "HISS": 0.12, "r²SCAN": 0.1}, "its_width_at_0_K_eV": {"HSE06": 0.08, "DD-r²SCAN": 0.08, "HISS": 0.09, "r²SCAN": 0.07}, "absorbed_light_that_frees_the_carrier_eV": {"HSE06": 0.26, "DD-r²SCAN": 0.35, "HISS": 0.35, "r²SCAN": 0.19}, "doubts_on_the_cross_section": "In HSE06 the capture releases over three times its relaxation energy, where one vibration gives far too little, and other routes usually take over. A value over 1.3e-13 cm² passes what s-wave scattering allows at 300 K, so it only shows that the capture is very fast.", "direct_multiphonon_cross_section_at_300_K_cm²": {"HSE06": 1.1e-13, "DD-r²SCAN": 7.5e-15, "HISS": 1.4e-13, "r²SCAN": 1.3e-13}, "its_range_among_the_hybrids_in_decades": 1.3, "in_HSE06": {"coupling_eV_per_u½Å": 0.071, "coupling_taken_at": "H_i–O_i(0)", "Sommerfeld_factor_at_300_K": 7.4, "coefficient_at_300_K_cm³_per_s": 2.2e-06, "cross_section_cm²": {"150 K": 1.2e-13, "450 K": 1.1e-13}, "its_activation_energy_near_300_K_eV": 0.0}}, "hole_capture": {"reaction": "H_i–O_i(0) + h⁺ → H_i–O_i(+1)", "centre": "neutral", "energy_released_eV": {"HSE06": 0.97, "DD-r²SCAN": 0.89, "HISS": 1.23, "r²SCAN": 0.64}, "barrier_rests_on_an_extended_curve_in": "HSE06, DD-r²SCAN, HISS and r²SCAN", "barrier_on_the_curves_eV": {"HSE06": 1.13, "DD-r²SCAN": 0.97, "HISS": "1.1 to 1.9, by where the extension begins", "r²SCAN": 0.81}, "Marcus's_barrier_eV": {"HSE06": "over 2.5", "DD-r²SCAN": 2.22, "r²SCAN": 1.82}, "emitted_light_eV": {"HSE06": 0.88, "DD-r²SCAN": 0.8, "HISS": 1.08, "r²SCAN": 0.58}, "its_width_at_0_K_eV": {"HSE06": 0.13, "DD-r²SCAN": 0.13, "HISS": 0.18, "r²SCAN": 0.1}, "absorbed_light_that_frees_the_carrier_eV": {"HSE06": 1.02, "DD-r²SCAN": 0.95, "HISS": 1.3, "r²SCAN": 0.67}, "doubts_on_the_cross_section": "In HSE06 the capture releases over three times its relaxation energy, where one vibration gives far too little, and other routes usually take over.", "direct_multiphonon_cross_section_at_300_K_cm²": {"HSE06": "under 1e-24", "DD-r²SCAN": "under 1e-24", "r²SCAN": 5.6e-24}, "in_HSE06": {"coupling_eV_per_u½Å": 0.0056, "coupling_taken_at": "H_i–O_i(+1)", "Sommerfeld_factor_at_300_K": 1.0}}, "agreement_between_methods": {"the_level_lies": {"in the gap's upper half": "HSE06, DD-r²SCAN, HISS and r²SCAN"}, "the_lower_barrier_on_the_curves_is": {"the electron's": "HSE06, DD-r²SCAN and r²SCAN"}, "the_electron's_capture_is": {"inverted": "HSE06, DD-r²SCAN, HISS and r²SCAN"}, "the_hole's_capture_is": {"inverted": "HSE06, DD-r²SCAN, HISS and r²SCAN"}, "range_of_λ_among_the_hybrids_as_percent_of_its_mean": 48}, "atoms_in_HSE06": {"orbital_that_takes_the_carrier": "By Löwdin's projections at x = 0.5 and one k-point, which can make like atoms differ, it has 27% on Si2 (mostly p) and 14% on Si1 (mostly p), and 14% on the half of the atoms that is furthest from the defect.", "bonds_and_near_distances_that_change_most_Å_from_+1_to_0": ["Si2–H1 1.621 → 1.749", "Si1–H1 1.581 → 1.550", "Si9–Si2 2.347 → 2.317", "Si10–Si2 2.347 → 2.317", "Si10–Si12 2.373 → 2.352", "Si11–Si9 2.373 → 2.352"], "columns": "atom | place at x = 0, in Å from the defect's middle | move to x = 1, in Å | moments at x = 0 and 1, in μB", "nearest_atoms": ["O1 | 0.78 -0.78 -0.47 | -0.03 0.03 0.01 | 0.00 0.01", "H1 | -0.78 0.78 0.47 | -0.02 0.02 0.04 | 0.00 0.02", "Si1 | 0.28 -0.28 0.97 | -0.04 0.04 0.02 | 0.00 0.10", "Si2 | -1.30 1.30 -0.97 | -0.04 0.04 -0.09 | 0.00 0.22", "Si3 | 1.86 -1.86 -1.10 | -0.03 0.03 0.03 | 0.00 0.01", "Si4 | -2.55 2.55 0.55 | 0.02 -0.02 -0.02 | 0.00 0.02", "Si5 | 1.77 1.11 2.05 | 0.01 -0.02 0.01 | 0.00 0.02", "Si6 | -1.11 -1.77 2.05 | 0.02 -0.01 0.01 | 0.00 0.02", "Si7 | 0.37 -3.18 -2.30 | -0.01 0.02 0.01 | 0.00 0.00", "Si8 | 3.18 -0.37 -2.30 | -0.02 0.01 0.01 | 0.00 0.00", "Si9 | 0.38 2.40 -2.19 | -0.01 0.01 -0.02 | 0.00 0.03", "Si10 | -2.40 -0.38 -2.19 | -0.01 0.01 -0.02 | 0.00 0.03", "Si11 | -1.03 3.75 -3.54 | 0.01 0.01 -0.01 | 0.00 0.03", "Si12 | -3.75 1.03 -3.54 | -0.01 -0.01 -0.01 | 0.00 0.03"]}, "curves_in_HSE06": {"columns": "x | Q in u½Å | the cell's energy in eV above its own minimum, of H_i–O_i(+1) | of H_i–O_i(0). Brackets mark a point that the curve leaves out, as one charge's electrons are changing their state there or before it, and a dash one that wasn't obtained.", "points": ["-3.64 | -3.49 | 2.664 | –", "-2.90 | -2.78 | 1.457 | –", "-2.11 | -2.03 | 0.661 | (0.849)", "-1.21 | -1.16 | 0.184 | (0.340)", "0.00 | 0.00 | 0.000 | 0.054", "0.25 | 0.24 | 0.006 | 0.029", "0.50 | 0.48 | 0.023 | 0.013", "0.75 | 0.72 | 0.051 | 0.003", "1.00 | 0.96 | 0.087 | 0.000", "2.68 | 2.57 | 0.496 | 0.120", "4.79 | 4.59 | (1.308) | 0.606", "6.71 | 6.44 | (2.353) | 1.434", "8.53 | 8.18 | (3.689) | 2.622"]}, "host_crystal": {"primitive_cell_Å": ["0.0000 2.7221 -2.7221", "-2.7221 -2.7221 0.0000", "0.0000 2.7221 2.7221"], "supercell_matrix": [[-3, -6, -3], [-3, 0, 3], [-3, 0, -3]], "nearest_image_Å": 16.3, "means_over_directions_in_HSE06": {"optical_permittivity": 11.22, "static_permittivity": 11.2}, "masses_of_one_band_and_valley_in_HSE06": {"electron": {"density_of_states": 0.32, "harmonic_mean": 0.26}, "hole": {"density_of_states": 0.57, "harmonic_mean": 0.22}}}, "notes_on_the_results": {"notes_with_values_in_HSE06_unless_they_name_another_method": ["H_i–O_i(0) is never the lowest charge (a negative U), by at least 0.26 eV: +1 and -1 are equal at 0.71 eV from the valence band's edge.", "In HISS the range of the hole's barrier includes an extension from a point at which two orbitals seem to mix, which tends to be too high."]}, "run_times": ["HSE06 relaxation and search for lower electronic states in our DFT code, 3 runs (218 atoms): 44 to 63 s each on one H200.", "HSE06 in our DFT code: both charges' relaxations, the points of both curves, and the searches for lower electronic states (218 atoms): 509 s on one H200.", "HSE06 relaxation of the perfect supercell, and band edges in the primitive cell, in our DFT code (216 atoms): 22 s on one H200.", "HSE06 electron–phonon couplings with the band edges in our DFT code (218 atoms): 535 s on one H200.", "DD-r²SCAN in our DFT code: both charges' relaxations, the points of both curves, and the searches for lower electronic states (218 atoms): 731 s on one H200.", "DD-r²SCAN relaxation of the perfect supercell, and band edges in the primitive cell, in our DFT code (216 atoms): 25 s on one H200.", "HISS in our DFT code: both charges' relaxations, the points of both curves, and the searches for lower electronic states (218 atoms): 516 s on one H200.", "HISS relaxation of the perfect supercell, and band edges in the primitive cell, in our DFT code (216 atoms): 36 s on one H200.", "r²SCAN in our DFT code: both charges' relaxations, the points of both curves, and the searches for lower electronic states (218 atoms): 2,828 s on 32 vCPUs (AMD EPYC).", "r²SCAN relaxation of the perfect supercell, and band edges in the primitive cell, in our DFT code (216 atoms): 52 s on 32 vCPUs (AMD EPYC)."]}